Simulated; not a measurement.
{"formula": "ReH7C2O5", "space_group": "P-1", "property": "effective masses", "method": {"name": "r²SCAN+rVV10 without spin–orbit coupling or phonons, as the bare bands' conductivity masses, averaged over each edge's carriers at 300 K", "program": "The DFT code and BoltzTraP2 26.3.1"}, "notes": ["A carrier's mass is the harmonic mean over directions.", "The distance to the next band is the least at one k-point, among the states within 0.1 eV of the edge.", "A density-of-states mass gives the effective density of states at 300 K, and can lie under the conductivity mass where a band isn't parabolic.", "Spin–orbit coupling on its heavy atoms can change the masses markedly.", "Values are capped at 50 mₑ. A heavier mass is only rough, and the interpolation's noise can make it far too light.", "Coordinates of k are in the reciprocal axes of the conventional cell.", "The remaining notes are on the crystal's structure and ground state.", "In a crystal of molecules, the gap in r²SCAN+rVV10 was typically 35 to 45% narrower than by G₀W₀ in our tests."], "values": {"electron_mass_mₑ": 8.8, "electron_masses_by_direction_mₑ": {"at 13° from b": 5.0, "at 24° from the normal to the bc plane": 8.6, "at 2° from the normal to the ab plane": 49}, "electron_density_of_states_mass_mₑ": 7.9, "effective_density_of_conduction_states_at_300_K_per_cm3": 5.6e+20, "conduction_bottom_at": "zone-boundary point k = (0.5, 0, −0.5)", "distance_to_the_next_conduction_band_eV": 0.22, "hole_mass_mₑ": 24, "hole_masses_by_direction_mₑ": {"at 19° from a": 14, "at 18° from c": 29, "at 17° from the normal to the ac plane": "over 50"}, "hole_density_of_states_mass_mₑ": 19, "effective_density_of_valence_states_at_300_K_per_cm3": 2.1e+21, "valence_top_at": "near k = (0.27, −0.33, 0.3)", "distance_to_the_next_valence_band_eV": 0.1}, "structure": {"cell": {"a": 6.175, "b": 6.555, "c": 7.863, "alpha": 109.55, "beta": 100.79, "gamma": 109.32}, "sites": [["Re", "2i", 0.03, 0.2644, 0.1761], ["H", "2i", 0.1064, 0.1502, 0.6691], ["H", "2i", 0.2477, 0.4155, 0.8876], ["H", "2i", 0.36, 0.9689, 0.3184], ["H", "2i", 0.3795, 0.2054, 0.8394], ["H", "2i", 0.3412, 0.7876, 0.5754], ["H", "2i", 0.422, 0.244, 0.5134], ["H", "2i", 0.5178, 0.7704, 0.8373], ["C", "2i", 0.2098, 0.2271, 0.8212], ["C", "2i", 0.4637, 0.1631, 0.3863], ["O", "2i", 0.0698, 0.3079, 0.4086], ["O", "2i", 0.0637, 0.1048, 0.9098], ["O", "2i", 0.1845, 0.5388, 0.1842], ["O", "2i", 0.2714, 0.7931, 0.9122], ["O", "2i", 0.3999, 0.2628, 0.2568]], "relaxed_in": "r²SCAN+rVV10", "starting_structure": "a measured one from the Crystallography Open Database"}, "ground_state": {"method": "r²SCAN+rVV10", "program": "dft", "energy_above_hull_meV_per_atom": 192, "magnetic_order": "none"}, "notes_on_the_results": {"notes": ["Holes, whose edge lies at a point near k = (0.27, −0.33, 0.3): 13.8 mₑ at 19° from a, 29.1 at 18° from c and 62 at 17° from the normal to the ac plane, with a harmonic mean of 24.4. Their density-of-states mass, with all bands and valleys, is 19.2 mₑ. At the edge's own wavevector, the next band lies 0.26 eV lower. Among the states within 0.1 eV of the edge, that vertical distance falls to about 0.10 eV.", "The remaining notes are on the crystal's structure and ground state.", "Its volume ends 6% smaller than in the measured structure from which it began. The calculation leaves out thermal and zero-point expansion."], "on_the_method": {"known_error": "We have no test on crystals of molecules or on bands as narrow as its electrons' and holes', whose masses depend strongly on the functional, and whose real carriers often hop as small polarons."}}, "run_times": {"this_property": ["r²SCAN+rVV10 single point with band energies, 5 runs (30 atoms, 36 k-points): from 6 s (bands at 1 k-point) to 19 s (bands at 320 k-points) on 16 vCPUs (AMD EPYC), summing to 65 s.", "BoltzTraP2, band interpolation and Boltzmann transport (30 atoms, 7 bands, 364 irreducible k-points): 6 s on 4 vCPUs (AMD EPYC).", "Together these used 18 vCPU-minutes."]}}